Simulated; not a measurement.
{"formula": "YHfIr", "space_group": "Pnma", "property": "electric field gradients and quadrupole couplings", "method": {"name": "r²SCAN", "program": "dft", "known_error": "These runs use's own PAW data, which differ from the ground state's."}, "notes": ["The gradients are for atoms at rest. Vzz is the tensor's principal value of largest size. A coupling is the size of eQVzz/h, for the isotope's tabulated quadrupole moment Q (Stone, IAEA, INDC(NDS)-0833, 2021).", "Spin–orbit coupling is left out, which can move the gradients at and beside Hf and Ir. In our tests it moved some heavy elements' by next to nothing, and Bi's in Bi₂Se₃ by over half."], "caution": "Some of these results are doubtful; see the notes after them.", "values": {"sites": {"Y": {"Vzz_1e21_V_per_m2": -2.39, "asymmetry": 0.24}, "Hf": {"Vzz_1e21_V_per_m2": 8.91, "asymmetry": 0.01, "isotope": "177Hf", "quadrupole_coupling_size_MHz": 726, "highest_NQR_line_MHz": 156}, "Ir": {"Vzz_1e21_V_per_m2": 29.6, "asymmetry": 0.49, "Vzz_axis": "at 15° to its shortest bond (to Hf)", "isotope": "191Ir", "quadrupole_coupling_size_MHz": 584, "highest_NQR_line_MHz": 303}}}, "structure": {"cell": {"a": 7.022, "b": 4.546, "c": 8.286}, "sites": [["Y", "4c", 0.0139, 0.25, 0.1779], ["Hf", "4c", 0.141, 0.25, 0.5731], ["Ir", "4c", 0.2702, 0.25, 0.9082]], "relaxed_in": "r²SCAN", "starting_structure": "a guess, made by putting other elements into another crystal's structure, and relaxing or resizing it with learned potentials"}, "ground_state": {"method": "r²SCAN", "program": "dft", "energy_above_hull_meV_per_atom": 0, "magnetic_order": "none"}, "notes_on_the_results": {"notes": ["By Löwdin's projections in the DFT code, Ir's d orbitals hold 8.02 electrons, and dxy + dx²−y² − (dxz + dyz)/2 − dz² is −0.02, with z along the axis of Vzz. These counts move charge from anions to cations, so they compare only between sites with like neighbours, and to about 0.03 electron. A positive imbalance makes Vzz more positive, but uneven p orbitals, which aren't counted, often outweigh it.", "The gradient at Ir is less sure than the known error says.", "At Y and Hf, a coarser mesh of k-points may change the gradient by up to a quarter, or by 0.04 × 10²¹ V/m² where it is small."]}, "run_times": {"this_property": ["r²SCAN single point with electric field gradients (12 atoms, 672 k-points): 2.4 min on 4 vCPUs (Intel Xeon).", "r²SCAN single point with electric field gradients on a coarser k-mesh as a check (12 atoms, 320 k-points): 99 s on 4 vCPUs (Intel Xeon).", "r²SCAN single point (12 atoms, 320 k-points): 59 s on 4 vCPUs (AMD EPYC).", "Together these used 20 vCPU-minutes."]}}